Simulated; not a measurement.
{"formula": "Sr2ScCrAsO3", "space_group": "P4/nmm", "property": "shifts of the vibrations at Γ with pressure", "method": {"name": "harmonic modes at Γ, from force constants by displacements in r²SCAN, in cells with 2% less and more volume, with the shape and atoms relaxed, in the same magnetic order", "program": "The DFT code, with our own scripts for the modes and their slopes", "known_error": "In our only test on a metal, Sb, the slope was nearly twice the measured one, while in 14 insulators without moments, half of 62 measured slopes, all under 10 cm⁻¹ per GPa, were met within 0.4."}, "notes": ["A Grüneisen parameter is −d ln ν/d ln V, and a slope is that times the frequency over the bulk modulus, both at zero pressure and 0 K.", "In our tests, two codes' Grüneisen parameters differed by up to 0.15 for lines above 170 cm⁻¹, and mostly by up to 0.4 for those from 90 to 150, and none under 90 was compared. For a line near 90 cm⁻¹ that pressure softens fast, they were −5.9 and −4.4.", "In our tests on 20 non-magnetic metals in r²SCAN, 1.5 times the k-points along each axis changed the highest line's Grüneisen parameter by 3% or less in 18, and by 10 and 14% in the other two.", "The k-points can move a metal's low modes far: in our tests a denser mesh raised one by half in one metal, and made a large imaginary one real in another.", "The remaining notes are on the crystal's structure and ground state.", "Without a U, r²SCAN can turn an insulating oxide or halide with moments into a metal.", "r²SCAN can give a metal moments that are too large, or that the real one lacks, and can choose the wrong order."], "caution": "Some of these results are doubtful; see the notes after them.", "structure": {"origin_choice": 2, "cell": {"a": 4.063, "c": 16.152}, "sites": [["Sr", "2c", 0.25, 0.25, 0.1967], ["Sr", "2c", 0.25, 0.25, 0.4162], ["Sc", "2c", 0.25, 0.25, 0.6873], ["Cr", "2a", 0.75, 0.25, 0], ["As", "2c", 0.25, 0.25, 0.9049], ["O", "2c", 0.25, 0.25, 0.565], ["O", "4f", 0.75, 0.25, 0.2927]], "relaxed_in": "r²SCAN", "starting_structure": "a calculated one from the Open Quantum Materials Database"}, "values": {"highest_mode_slope_cm-1_per_GPa": 4.5, "highest_mode_gruneisen_parameter": 0.6, "least_gruneisen_parameter_of_modes_from_50_cm-1": 0.27, "modes": [{"frequency_cm-1": 57, "symmetry": "Eu", "allowed_in": "infrared", "gruneisen_parameter": 3.8, "slope_cm-1_per_GPa": 2.5, "kinetic_energy_and_motion": "Sr 64%, As 18%"}, {"frequency_cm-1": 59, "symmetry": "Eg", "allowed_in": "Raman", "gruneisen_parameter": 2.0, "slope_cm-1_per_GPa": 1.4, "kinetic_energy_and_motion": "Sr 78%"}, {"frequency_cm-1": 78, "symmetry": "Eg", "allowed_in": "Raman", "gruneisen_parameter": 3.9, "slope_cm-1_per_GPa": 3.5, "kinetic_energy_and_motion": "Sr 68%, O 20%"}, {"frequency_cm-1": 80, "symmetry": "A2u", "allowed_in": "infrared", "gruneisen_parameter": 2.7, "slope_cm-1_per_GPa": 2.5, "kinetic_energy_and_motion": "As 36%, Sr 30%, Cr 25%"}, {"frequency_cm-1": 83, "symmetry": "Eu", "allowed_in": "infrared", "gruneisen_parameter": 3.6, "slope_cm-1_per_GPa": 3.4, "kinetic_energy_and_motion": "O 35%, Sr 23%, Cr 17%"}, {"frequency_cm-1": 112, "symmetry": "A1g", "allowed_in": "Raman", "gruneisen_parameter": 1.4, "slope_cm-1_per_GPa": 1.8, "kinetic_energy_and_motion": "Sr 60%"}, {"frequency_cm-1": 121, "symmetry": "Eg", "allowed_in": "Raman", "gruneisen_parameter": 1.4, "slope_cm-1_per_GPa": 1.9, "kinetic_energy_and_motion": "As 62%, Cr 27%"}, {"frequency_cm-1": 135, "symmetry": "Eu", "allowed_in": "infrared", "gruneisen_parameter": 1.2, "slope_cm-1_per_GPa": 1.9, "kinetic_energy_and_motion": "Sr 50%, O 45%"}, {"frequency_cm-1": 165, "symmetry": "Eg", "allowed_in": "Raman", "gruneisen_parameter": 1.3, "slope_cm-1_per_GPa": 2.5, "kinetic_energy_and_motion": "O 46%, Sr 36%, Sc 17%"}, {"frequency_cm-1": 174, "symmetry": "A2u", "allowed_in": "infrared", "gruneisen_parameter": 1.24, "slope_cm-1_per_GPa": 2.5, "kinetic_energy_and_motion": "Sr 89%"}, {"frequency_cm-1": 176, "symmetry": "A1g", "allowed_in": "Raman", "gruneisen_parameter": 1.22, "slope_cm-1_per_GPa": 2.5, "kinetic_energy_and_motion": "As 75%"}, {"frequency_cm-1": 182, "symmetry": "A1g", "allowed_in": "Raman", "gruneisen_parameter": 1.17, "slope_cm-1_per_GPa": 2.4, "kinetic_energy_and_motion": "Sr 83%"}, {"frequency_cm-1": 204, "symmetry": "A2u", "allowed_in": "infrared", "gruneisen_parameter": 1.93, "slope_cm-1_per_GPa": 4.5, "kinetic_energy_and_motion": "O 34%, Sc 34%, Sr 31%"}, {"frequency_cm-1": 219, "symmetry": "Eu", "allowed_in": "infrared", "gruneisen_parameter": 1.32, "slope_cm-1_per_GPa": 3.3, "kinetic_energy_and_motion": "O 33%, Cr 24%, As 20%"}, {"frequency_cm-1": 221, "symmetry": "B1g", "allowed_in": "Raman", "gruneisen_parameter": 1.69, "slope_cm-1_per_GPa": 4.3, "kinetic_energy_and_motion": "Cr 100%"}, {"frequency_cm-1": 221, "symmetry": "Eu", "allowed_in": "infrared", "gruneisen_parameter": 1.53, "slope_cm-1_per_GPa": 3.9, "kinetic_energy_and_motion": "Cr 29%, As 26%, O 23%"}, {"frequency_cm-1": 224, "symmetry": "A1g", "allowed_in": "Raman", "gruneisen_parameter": 1.27, "slope_cm-1_per_GPa": 3.2, "kinetic_energy_and_motion": "Sr 49%, Sc 35%"}, {"frequency_cm-1": 236, "symmetry": "B1g", "allowed_in": "Raman", "gruneisen_parameter": 1.1, "slope_cm-1_per_GPa": 3.0, "kinetic_energy_and_motion": "O 100%"}, {"frequency_cm-1": 236, "symmetry": "B2u", "allowed_in": "neither Raman nor infrared", "gruneisen_parameter": 1.1, "slope_cm-1_per_GPa": 3.0, "kinetic_energy_and_motion": "O 100%"}, {"frequency_cm-1": 237, "symmetry": "Eg", "allowed_in": "Raman", "gruneisen_parameter": 0.78, "slope_cm-1_per_GPa": 2.1, "kinetic_energy_and_motion": "O 74%"}, {"frequency_cm-1": 245, "symmetry": "Eg", "allowed_in": "Raman", "gruneisen_parameter": 1.55, "slope_cm-1_per_GPa": 4.3, "kinetic_energy_and_motion": "Cr 70%, As 29%"}, {"frequency_cm-1": 266, "symmetry": "A2u", "allowed_in": "infrared", "gruneisen_parameter": 1.2, "slope_cm-1_per_GPa": 3.7, "kinetic_energy_and_motion": "Cr 57%, As 41%"}, {"frequency_cm-1": 321, "symmetry": "Eu", "allowed_in": "infrared", "gruneisen_parameter": 0.8, "slope_cm-1_per_GPa": 2.9, "kinetic_energy_and_motion": "O 59%, Sc 40%"}, {"frequency_cm-1": 322, "symmetry": "Eg", "allowed_in": "Raman", "gruneisen_parameter": 0.77, "slope_cm-1_per_GPa": 2.8, "kinetic_energy_and_motion": "O 58%, Sc 40%"}, {"frequency_cm-1": 401, "symmetry": "A2u", "allowed_in": "infrared", "gruneisen_parameter": 0.27, "slope_cm-1_per_GPa": 1.2, "kinetic_energy_and_motion": "O 58%, Sc 39%"}, {"frequency_cm-1": 447, "symmetry": "A1g", "allowed_in": "Raman", "gruneisen_parameter": 0.51, "slope_cm-1_per_GPa": 2.6, "kinetic_energy_and_motion": "O 86%"}, {"frequency_cm-1": 545, "symmetry": "Eg", "allowed_in": "Raman", "gruneisen_parameter": 1.65, "slope_cm-1_per_GPa": 10.3, "kinetic_energy_and_motion": "O 90%; stretches Sc–O"}, {"frequency_cm-1": 545, "symmetry": "Eu", "allowed_in": "infrared", "gruneisen_parameter": 1.65, "slope_cm-1_per_GPa": 10.3, "kinetic_energy_and_motion": "O 90%; stretches Sc–O"}, {"frequency_cm-1": 623, "symmetry": "A2u", "allowed_in": "infrared", "gruneisen_parameter": 0.75, "slope_cm-1_per_GPa": 5.3, "kinetic_energy_and_motion": "O 89%; stretches Sc–O"}, {"frequency_cm-1": 654, "symmetry": "A1g", "allowed_in": "Raman", "gruneisen_parameter": 0.6, "slope_cm-1_per_GPa": 4.5, "kinetic_energy_and_motion": "O 79%, Sc 21%; stretches Sc–O"}], "bulk_modulus_GPa": 87, "percent_change_of_axes_for_1_percent_of_volume": {"a": 0.26, "c": 0.49}}, "ground_state": {"method": "r²SCAN", "program": "dft", "energy_above_hull_meV_per_atom": 0, "magnetic_order": "antiferromagnetic"}, "notes_on_the_results": {"notes": ["If it's really a metal, free electrons largely hide the infrared lines.", "Its harmonic spectrum, by frozen waves, has a mode of 54i cm⁻¹ at M, so the crystal may distort at 0 K, and all of this is for the undistorted structure. r²SCAN can invent an imaginary mode in a magnetic metal: in our test it gave a stable ferromagnet (hcp Co) a large one, in two programs."]}, "run_times": {"this_property": ["r²SCAN relaxation in a fixed cell, 5 runs (16 atoms, 324 k-points, spin-polarised): from 33 s (1 step) to 1.8 min (5 steps) on 16 vCPUs (AMD EPYC), summing to 5.3 min.", "r²SCAN finite-difference Γ-point phonons with their ground state, 3 runs (16 atoms, 324 k-points, spin-polarised): 26 to 29 min each on 16 vCPUs (AMD EPYC), summing to 80 min.", "Together these used 23 vCPU-hours."]}}